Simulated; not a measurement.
{"material": "Hf on GaAs(001)", "family": "semiconductors under one contact", "design": {"semiconductor": "GaAs", "face": "(001)", "contact": "Hf"}, "name": "Hf on GaAs(001)", "semiconductor": "GaAs", "semiconductor_face": "(001)", "contact": "Hf", "contact_structure": "hcp", "contact_space_group": "P6_3/mmc", "spin": "none, so any magnetic order is left out", "terminating_element": null, "segregated_element": null, "method": "Periodic cells of alternating semiconductor and contact, each with two interfaces and its own orientation of the contact, which takes the strain. The learned potential PET-MAD chose each cell's endings and arrangement. Our DFT code then relaxed all but the semiconductor's middle in r²SCAN (PAW, 480 eV). A barrier joins r²SCAN's Fermi level to the bulk's HSE06 band edges through the electrostatic potential in that middle, with spin–orbit coupling in the valence edge. It and the interface energy are means of the cell's two interfaces. The interface energy is against the bulk semiconductor and the strained contact, whose strain energy is the learned potential's, at the chemical potentials given, and against the pure element for any added atoms. A relaxation has settled once its forces are under 0.12 eV/Å and the next step promises under 0.03 eV, or once they are under 0.35 eV/Å and two steps have gained under 0.03 eV.", "check_against_measurements": {"summary": "The calculated electron barriers were compared with 84 published values, for cleanly laid metals and a few silicides on 16 semiconductors, and their difference between two semiconductors under one contact was 0.42 eV off (root mean square), or 0.38 eV without two partly finished cases. Diamond, SiC, GaN and ZnO were then set aside, as their barriers had been 0.6 to 1.2 eV off in separate checks of changing the contact, and on the other eleven it was 0.30 eV off, against 0.58 eV for predicting none, with barriers that were 0.16 eV too low on average, and nearly 0.4 eV on ZnS, ZnTe and CdTe. The difference between two contacts on one III–V crystal was worse than predicting none, and so was that between two nitrides or other such compounds on Si or Ge. On Ge, counting a later comparison, six of the seven contacts that were calculated under 0.35 eV measure 0.49 to 0.60. The ordered alloys, InAs, GaSb, AlSb, AlP, BP, BAs, BeTe, CdSe, the polar faces of CdS, compound contacts on any of these but Si and Ge, hole barriers, interface energies and the effect of changing the face are unchecked.", "properties": {"electron barrier": {"bar": "missed, with an error in a change of 0.42 eV, against a bar of 0.40 and 1.50 for predicting no change, once two partly finished cases are counted", "least_change_taken_as_resolved": "0.45 eV"}}, "failed": {"a barrier's change between two contacts on one III–V crystal": "an error in a change of 0.22 eV, against a bar of 0.40 and 0.17 for predicting no change", "a barrier's change between two nitrides or other such compounds on Si or Ge": "an error in a change of 0.36 eV, against a bar of 0.40 and 0.26 for predicting no change"}}, "notes": ["arsenic's chemical potential is against its layers as r²SCAN relaxed them, which lie much further apart than in grey arsenic", "every interface is clean and at 0 K; the search lets the outer 3 to 4 Å of each crystal mix, which for a reactive metal can take up most or all of the contact, as that may be only 11 Å thick", "the search is short and can miss the lowest arrangement, and the barriers have no image lowering or band bending", "the k-mesh is shifted to leave out the zone's centre, so states at a band's very edge aren't sampled; a negative barrier means that the Fermi level lies in the band, and its size is rough", "VASP supplied the band edges' small steps from the k-mesh to the true extrema, and the spin–orbit shift"], "caution": "Some of these results are doubtful; see the notes after them.", "electron_barrier_eV": 0.57, "hole_barrier_eV": 0.66, "hse06_band_gap_eV": 1.23, "interface_energy_J_per_m2": -0.65, "values_are": "means over the cells", "cells_without_a_result": 0, "barrier_standard_error_eV": 0.14, "barrier_standard_error_is": "from these cells' scatter", "chemical_potentials_against_the_elements_eV": {"Ga": -0.45, "As": -0.45, "Hf": 0.0}, "cells": [{"contact_face": "(10-10)", "contact_strains_percent": [6.3, -6.3], "area_angstrom2": 64.3, "formula": "As36Ga32Hf38", "electron_barrier_eV": 0.6, "hole_barrier_eV": 0.62, "interface_energy_J_per_m2": -0.83, "depth_of_the_deepest_atom_whose_bonding_differs_from_the_bulks_angstrom": 4.3, "k_mesh": [6, 2, 1], "largest_force_eV_per_angstrom": 0.131, "relaxation_settled": true, "thickest_mixed_layer_angstrom": 3.6, "contact_atoms": 38, "contact_atoms_over_3.6_angstrom_from_the_semiconductors": 10, "structure_from_the_learned_potential": {"lattice_angstrom": [[4.01, 4.01, 0.0], [-8.019, 8.019, 0.0], [5.69, -0.394, 36.013]], "species": ["Hf", "Hf", "Hf", "Hf", "Hf", "Hf", "As", "Hf", "Hf", "As", "Hf", "Hf", "As", "As", "Hf", "Hf", "Ga", "Hf", "Ga", "Ga", "Ga", "As", "As", "As", "As", "Ga", "Ga", "Ga", "Ga", "As", "As", "As", "As", "Ga", "Ga", "Ga", "Ga", "As", "As", "As", "As", "Ga", "Ga", "Ga", "Ga", "As", "As", "As", "As", "Ga", "Ga", "Ga", "Ga", "As", "As", "As", "As", "Ga", "Ga", "Ga", "Ga", "As", "As", "As", "As", "Ga", "Ga", "Ga", "Ga", "As", "As", "As", "Hf", "As", "Ga", "Ga", "Ga", "Hf", "Ga", "Hf", "Hf", "As", "As", "Hf", "As", "As", "Hf", "Hf", "Hf", "Hf", "Hf", "Hf", "Hf", "Hf", "Hf", "Hf", "Hf", "Hf", "Hf", "Hf", "Hf", "Hf", "Hf", "Hf", "Hf", "Hf"], "cartesian_positions_angstrom": [[1.338, 3.554, -16.675], [-0.874, 3.737, -14.884], [-4.234, 10.616, -15.332], [-4.926, 5.147, -15.345], [1.234, 1.694, -13.795], [-1.653, 6.248, -13.656], [-3.249, 3.789, -13.716], [1.701, 4.933, -13.743], [-3.744, 8.165, -13.664], [-6.164, 6.789, -13.565], [-4.378, 10.609, -12.021], [-0.954, 8.933, -11.861], [-0.529, 1.266, -11.675], [-0.192, 5.86, -11.39], [-2.031, 3.77, -11.284], [-5.976, 8.229, -11.142], [-3.173, 6.931, -11.192], [1.01, 3.468, -10.966], [-2.67, 9.964, -9.743], [-5.137, 10.126, -9.373], [-0.718, 2.106, -9.15], [-2.025, 7.766, -8.865], [-2.094, 4.233, -8.659], [-5.93, 7.984, -8.391], [1.981, 4.14, -8.39], [-0.065, 7.979, -7.258], [-3.854, 7.916, -7.123], [-0.151, 4.108, -7.066], [-7.95, 8.037, -6.975], [-0.008, 2.066, -5.658], [-0.018, 6.084, -5.674], [-4.01, 5.932, -5.704], [-3.979, 9.957, -5.68], [-6.015, 6.015, -4.253], [2.005, 2.005, -4.253], [2.005, 6.015, -4.253], [-2.005, 6.015, -4.253], [-6.015, 8.019, -2.835], [2.005, 4.01, -2.835], [-2.005, 4.01, -2.835], [-2.005, 8.019, -2.835], [-4.01, 4.01, -1.418], [-4.01, 8.019, -1.418], [4.01, 4.01, -1.418], [0.0, 4.01, -1.418], [-4.01, 6.015, 0.0], [-4.01, 10.024, 0.0], [0.0, 2.005, 0.0], [0.0, 6.015, 0.0], [2.005, 6.015, 1.418], [-2.005, 6.015, 1.418], [-6.015, 6.015, 1.418], [2.005, 2.005, 1.418], [-2.005, 4.01, 2.835], [-2.005, 8.019, 2.835], [-6.015, 8.019, 2.835], [2.005, 4.01, 2.835], [4.01, 4.01, 4.253], [0.0, 4.01, 4.253], [0.0, 8.019, 4.253], [-4.01, 8.019, 4.253], [0.046, 2.008, 5.664], [-0.088, 6.001, 5.665], [-4.003, 6.004, 5.668], [-3.937, 10.053, 5.736], [2.052, 2.123, 7.104], [-2.029, 1.907, 6.922], [-2.067, 6.183, 7.188], [-1.914, 10.159, 7.199], [-5.511, 8.2, 8.486], [1.977, 4.104, 8.535], [-2.261, 3.834, 8.382], [-2.935, 6.107, 9.794], [-1.884, 8.992, 9.484], [-0.22, 4.242, 9.654], [-0.181, 7.054, 9.767], [-7.046, 7.595, 10.353], [-4.346, 8.885, 10.79], [-0.234, 2.205, 11.13], [2.349, 3.837, 11.228], [-0.754, 5.396, 12.11], [-2.678, 7.292, 12.255], [0.722, 8.061, 12.048], [-1.309, 10.061, 12.258], [-3.945, 10.535, 12.967], [0.671, 3.484, 13.352], [-6.664, 8.89, 12.983], [2.066, 6.254, 13.56], [-0.854, 7.531, 14.369], [-4.043, 8.288, 14.309], [-2.992, 5.543, 14.501], [2.778, 3.556, 15.071], [-2.227, 10.572, 15.476], [-0.407, 4.768, 15.382], [1.502, 6.767, 16.571], [0.346, 1.814, 15.754], [-2.52, 7.762, 16.781], [-5.087, 9.213, 17.046], [-4.041, 5.271, 17.289], [-1.1, 5.571, 18.151], [-3.73, 11.898, 18.135], [1.285, 3.886, 17.745], [0.066, 7.684, 19.854], [2.962, 6.678, 19.426], [-2.799, 8.97, 19.529], [2.011, 1.892, 19.878]]}, "structure_relaxed_in_r2scan": {"lattice_angstrom": [[4.01, 4.01, 0.0], [-8.019, 8.019, 0.0], [5.733, -0.266, 36.07]], "species": ["Hf", "Hf", "Hf", "Hf", "Hf", "Hf", "As", "Hf", "Hf", "As", "Hf", "Hf", "As", "As", "Hf", "Hf", "Ga", "Hf", "Ga", "Ga", "Ga", "As", "As", "As", "As", "Ga", "Ga", "Ga", "Ga", "As", "As", "As", "As", "Ga", "Ga", "Ga", "Ga", "As", "As", "As", "As", "Ga", "Ga", "Ga", "Ga", "As", "As", "As", "As", "Ga", "Ga", "Ga", "Ga", "As", "As", "As", "As", "Ga", "Ga", "Ga", "Ga", "As", "As", "As", "As", "Ga", "Ga", "Ga", "Ga", "As", "As", "As", "Hf", "As", "Ga", "Ga", "Ga", "Hf", "Ga", "Hf", "Hf", "As", "As", "Hf", "As", "As", "Hf", "Hf", "Hf", "Hf", "Hf", "Hf", "Hf", "Hf", "Hf", "Hf", "Hf", "Hf", "Hf", "Hf", "Hf", "Hf", "Hf", "Hf", "Hf", "Hf"], "cartesian_positions_angstrom": [[1.428, 3.661, -16.641], [-0.837, 3.717, -14.928], [-4.208, 10.603, -15.32], [-5.097, 5.011, -15.305], [1.266, 1.691, -13.806], [-1.656, 6.242, -13.706], [-3.231, 3.804, -13.753], [1.755, 4.95, -13.813], [-3.755, 8.151, -13.482], [-6.156, 6.782, -13.532], [-4.406, 10.672, -12.012], [-1.081, 8.759, -11.842], [-0.503, 1.293, -11.698], [-0.234, 5.936, -11.428], [-2.052, 3.754, -11.309], [-5.922, 8.226, -11.151], [-3.159, 6.615, -11.13], [0.998, 3.576, -11.036], [-2.698, 10.002, -9.767], [-5.222, 10.172, -9.375], [-0.569, 2.164, -9.19], [-2.069, 7.83, -8.841], [-2.066, 4.186, -8.636], [-5.95, 7.994, -8.354], [1.993, 4.26, -8.435], [-0.067, 7.986, -7.271], [-3.874, 7.902, -7.107], [-0.114, 4.125, -7.072], [-7.99, 8.024, -6.968], [0.0, 2.071, -5.656], [-0.023, 6.094, -5.669], [-4.007, 5.924, -5.685], [-3.986, 9.955, -5.671], [-6.015, 6.015, -4.253], [2.005, 2.005, -4.253], [2.005, 6.015, -4.253], [-2.005, 6.015, -4.253], [-6.015, 8.019, -2.835], [2.005, 4.01, -2.835], [-2.005, 4.01, -2.835], [-2.005, 8.019, -2.835], [-4.01, 4.01, -1.418], [-4.01, 8.019, -1.418], [4.01, 4.01, -1.418], [0.0, 4.01, -1.418], [-4.01, 6.015, 0.0], [-4.01, 10.024, 0.0], [0.0, 2.005, 0.0], [0.0, 6.015, 0.0], [2.005, 6.015, 1.418], [-2.005, 6.015, 1.418], [-6.015, 6.015, 1.418], [2.005, 2.005, 1.418], [-2.005, 4.01, 2.835], [-2.005, 8.019, 2.835], [-6.015, 8.019, 2.835], [2.005, 4.01, 2.835], [4.01, 4.01, 4.253], [0.0, 4.01, 4.253], [0.0, 8.019, 4.253], [-4.01, 8.019, 4.253], [0.026, 1.997, 5.657], [-0.099, 5.992, 5.64], [-4.017, 6.006, 5.683], [-3.937, 10.056, 5.726], [2.036, 2.076, 7.082], [-2.052, 1.884, 6.916], [-2.044, 6.163, 7.187], [-1.938, 10.129, 7.251], [-5.468, 8.183, 8.48], [1.872, 4.059, 8.502], [-2.364, 3.82, 8.359], [-2.966, 6.085, 9.81], [-1.874, 8.98, 9.536], [-0.318, 4.156, 9.623], [-0.258, 6.983, 9.688], [-7.066, 7.838, 10.342], [-4.317, 8.873, 10.798], [-0.438, 2.161, 11.156], [2.274, 3.748, 11.158], [-0.705, 5.432, 12.061], [-2.678, 7.25, 12.266], [0.707, 8.077, 12.013], [-1.314, 10.087, 12.228], [-3.92, 10.561, 12.897], [0.669, 3.524, 13.38], [-6.657, 8.936, 12.992], [2.062, 6.298, 13.603], [-0.84, 7.573, 14.379], [-3.971, 8.339, 14.307], [-2.98, 5.558, 14.504], [2.827, 3.572, 15.023], [-2.218, 10.664, 15.402], [-0.376, 4.827, 15.424], [1.505, 6.898, 16.561], [0.35, 1.857, 15.776], [-2.467, 7.8, 16.764], [-5.029, 9.335, 16.999], [-4.071, 5.417, 17.382], [-1.092, 5.635, 18.218], [-3.59, 11.911, 18.124], [1.352, 4.012, 17.752], [0.278, 7.7, 19.946], [3.098, 6.576, 19.3], [-2.52, 9.038, 19.522], [2.084, 2.07, 19.894]]}}, {"contact_face": "(0001)", "contact_strains_percent": [6.4, 2.4], "area_angstrom2": 48.2, "formula": "As27Ga24Hf31", "electron_barrier_eV": 0.83, "hole_barrier_eV": 0.39, "interface_energy_J_per_m2": -0.92, "depth_of_the_deepest_atom_whose_bonding_differs_from_the_bulks_angstrom": 4.3, "k_mesh": [6, 4, 1], "largest_force_eV_per_angstrom": 0.087, "relaxation_settled": true, "thickest_mixed_layer_angstrom": 2.9, "contact_atoms": 31, "contact_atoms_over_3.6_angstrom_from_the_semiconductors": 14, "structure_from_the_learned_potential": {"lattice_angstrom": [[4.01, 4.01, 0.0], [-8.019, 4.01, 0.0], [2.073, -3.314, 37.967]], "species": ["Hf", "Hf", "Hf", "Hf", "Hf", "As", "As", "As", "Hf", "Hf", "Hf", "As", "As", "Hf", "As", "Ga", "Ga", "Ga", "Ga", "Ga", "Ga", "As", "As", "As", "Ga", "Ga", "Ga", "As", "As", "As", "Ga", "Ga", "Ga", "As", "As", "As", "Ga", "Ga", "Ga", "As", "As", "As", "Ga", "Ga", "Ga", "As", "As", "As", "Ga", "Ga", "Ga", "As", "As", "As", "Ga", "Ga", "Hf", "Hf", "As", "Ga", "As", "As", "Hf", "Hf", "Hf", "Hf", "Hf", "Hf", "Hf", "Hf", "Hf", "Hf", "Hf", "Hf", "Hf", "Hf", "Hf", "Hf", "Hf", "Hf", "Hf", "Hf"], "cartesian_positions_angstrom": [[-1.28, 5.409, -14.481], [1.23, 2.481, -14.528], [-3.821, 7.558, -14.495], [-4.233, 4.336, -14.444], [-1.983, 2.018, -14.366], [-6.063, 4.097, -12.549], [2.074, 4.001, -12.525], [-2.032, 3.974, -12.347], [-4.006, 6.059, -11.615], [-0.086, 1.897, -11.619], [0.081, 6.032, -11.552], [-1.973, 6.467, -9.715], [1.945, 1.983, -9.779], [-2.027, 4.01, -9.595], [-1.951, 1.548, -9.565], [-8.0, 3.98, -9.456], [0.536, 3.81, -9.23], [-4.578, 4.257, -9.185], [-8.014, 4.0, -7.011], [-0.683, 4.036, -7.031], [-3.331, 3.984, -7.01], [-3.987, 5.982, -5.689], [-0.022, 2.032, -5.706], [-4.011, 2.001, -5.707], [-2.005, 2.005, -4.253], [-2.005, 6.015, -4.253], [-6.015, 6.015, -4.253], [-2.005, 4.01, -2.835], [-6.015, 4.01, -2.835], [2.005, 4.01, -2.835], [0.0, 0.0, -1.418], [0.0, 4.01, -1.418], [-4.01, 4.01, -1.418], [0.0, 2.005, 0.0], [0.0, 6.015, 0.0], [-4.01, 6.015, 0.0], [-2.005, 6.015, 1.418], [2.005, 2.005, 1.418], [-2.005, 2.005, 1.418], [-6.015, 4.01, 2.835], [2.005, 4.01, 2.835], [-2.005, 4.01, 2.835], [0.0, 4.01, 4.253], [-4.01, 4.01, 4.253], [0.0, 0.0, 4.253], [-0.03, 6.001, 5.677], [-4.004, 6.018, 5.659], [0.026, 2.013, 5.682], [-2.013, 1.984, 7.049], [-2.036, 6.074, 7.12], [-5.972, 5.96, 7.114], [-2.241, 4.004, 8.464], [-6.053, 4.03, 8.637], [2.251, 4.0, 8.531], [-0.056, 3.714, 9.397], [1.328, 5.571, 10.708], [-4.09, 4.032, 10.525], [0.121, 0.077, 10.682], [-2.197, 6.012, 11.327], [-0.245, 2.736, 11.616], [-5.741, 5.99, 11.625], [-3.192, 3.012, 12.989], [2.326, 4.602, 13.203], [-5.796, 3.667, 13.451], [-0.873, 4.698, 13.543], [-3.865, 5.789, 13.607], [0.825, 2.104, 14.055], [-2.846, 2.931, 15.676], [3.483, 4.234, 15.995], [-2.092, 6.007, 16.103], [0.226, 3.91, 16.245], [-5.236, 5.16, 16.184], [1.72, 5.12, 18.505], [0.859, 1.796, 18.494], [-4.707, 3.345, 18.551], [-1.666, 4.236, 18.572], [-3.979, 6.686, 18.59], [0.269, 3.744, 21.002], [3.529, 4.489, 21.052], [-2.185, 6.056, 21.038], [-2.901, 2.811, 21.023], [-5.32, 5.269, 21.104]]}, "structure_relaxed_in_r2scan": {"lattice_angstrom": [[4.01, 4.01, 0.0], [-8.019, 4.01, 0.0], [2.253, -3.582, 37.897]], "species": ["Hf", "Hf", "Hf", "Hf", "Hf", "As", "As", "As", "Hf", "Hf", "Hf", "As", "As", "Hf", "As", "Ga", "Ga", "Ga", "Ga", "Ga", "Ga", "As", "As", "As", "Ga", "Ga", "Ga", "As", "As", "As", "Ga", "Ga", "Ga", "As", "As", "As", "Ga", "Ga", "Ga", "As", "As", "As", "Ga", "Ga", "Ga", "As", "As", "As", "Ga", "Ga", "Ga", "As", "As", "As", "Ga", "Ga", "Hf", "Hf", "As", "Ga", "As", "As", "Hf", "Hf", "Hf", "Hf", "Hf", "Hf", "Hf", "Hf", "Hf", "Hf", "Hf", "Hf", "Hf", "Hf", "Hf", "Hf", "Hf", "Hf", "Hf", "Hf"], "cartesian_positions_angstrom": [[-1.498, 5.606, -14.463], [0.934, 2.906, -14.626], [-3.886, 7.79, -14.494], [-4.45, 4.541, -14.569], [-2.19, 2.105, -14.449], [-5.97, 3.879, -12.508], [2.077, 4.046, -12.522], [-1.941, 3.945, -12.393], [-3.894, 6.051, -11.61], [-0.022, 1.859, -11.605], [0.058, 6.021, -11.504], [-1.973, 6.398, -9.531], [2.047, 1.962, -9.786], [-1.96, 3.96, -9.65], [-1.935, 1.521, -9.506], [-7.942, 3.978, -9.471], [0.599, 3.748, -9.175], [-4.52, 4.183, -9.197], [-7.993, 3.992, -7.023], [-0.678, 4.008, -7.014], [-3.292, 3.977, -7.016], [-3.987, 5.966, -5.69], [-0.016, 2.02, -5.685], [-4.006, 1.994, -5.706], [-2.005, 2.005, -4.253], [-2.005, 6.015, -4.253], [-6.015, 6.015, -4.253], [-2.005, 4.01, -2.835], [-6.015, 4.01, -2.835], [2.005, 4.01, -2.835], [0.0, 0.0, -1.418], [0.0, 4.01, -1.418], [-4.01, 4.01, -1.418], [0.0, 2.005, 0.0], [0.0, 6.015, 0.0], [-4.01, 6.015, 0.0], [-2.005, 6.015, 1.418], [2.005, 2.005, 1.418], [-2.005, 2.005, 1.418], [-6.015, 4.01, 2.835], [2.005, 4.01, 2.835], [-2.005, 4.01, 2.835], [0.0, 4.01, 4.253], [-4.01, 4.01, 4.253], [0.0, 0.0, 4.253], [-0.026, 6.005, 5.676], [-4.01, 6.025, 5.653], [0.026, 2.016, 5.679], [-2.005, 1.985, 7.056], [-2.039, 6.085, 7.109], [-5.98, 5.98, 7.118], [-2.249, 4.025, 8.429], [-6.014, 4.039, 8.616], [2.231, 4.012, 8.534], [-0.087, 3.911, 9.446], [1.336, 5.552, 10.785], [-4.039, 4.025, 10.509], [0.124, 0.017, 10.644], [-2.221, 5.957, 11.299], [-0.204, 2.692, 11.562], [-5.716, 5.985, 11.616], [-3.199, 2.951, 13.002], [2.316, 4.519, 13.233], [-5.816, 3.657, 13.363], [-0.869, 4.659, 13.507], [-3.847, 5.751, 13.603], [0.805, 2.062, 14.048], [-2.855, 2.894, 15.715], [3.496, 4.228, 16.038], [-2.105, 5.998, 16.072], [0.203, 3.882, 16.205], [-5.205, 5.188, 16.173], [1.695, 5.161, 18.432], [0.876, 1.812, 18.41], [-4.666, 3.316, 18.44], [-1.682, 4.227, 18.498], [-3.93, 6.662, 18.526], [0.239, 3.655, 20.921], [3.563, 4.423, 20.974], [-2.2, 5.989, 20.968], [-2.924, 2.813, 20.968], [-5.395, 5.288, 20.974]]}}, {"contact_face": "(0001)", "contact_strains_percent": [2.4, -1.5], "area_angstrom2": 80.4, "formula": "As45Ga40Hf57", "electron_barrier_eV": 0.18, "hole_barrier_eV": 1.05, "interface_energy_J_per_m2": -0.28, "k_mesh": [6, 2, 1], "largest_force_eV_per_angstrom": 0.068, "relaxation_settled": true, "thickest_mixed_layer_angstrom": 2.9, "contact_atoms": 57, "contact_atoms_over_3.6_angstrom_from_the_semiconductors": 29, "structure_from_the_learned_potential": {"lattice_angstrom": [[4.01, 4.01, 0.0], [-12.029, 8.019, 0.0], [-2.286, -0.632, 39.317]], "species": ["Hf", "Hf", "Hf", "Hf", "Hf", "Hf", "Hf", "Hf", "Hf", "As", "As", "Hf", "As", "Hf", "Hf", "Hf", "Hf", "Hf", "Hf", "As", "As", "Hf", "Hf", "Hf", "Ga", "Ga", "Ga", "Ga", "Ga", "As", "As", "As", "As", "As", "Ga", "Ga", "Ga", "Ga", "Ga", "As", "As", "As", "As", "As", "Ga", "Ga", "Ga", "Ga", "Ga", "As", "As", "As", "As", "As", "Ga", "Ga", "Ga", "Ga", "Ga", "As", "As", "As", "As", "As", "Ga", "Ga", "Ga", "Ga", "Ga", "As", "As", "As", "As", "As", "Ga", "Ga", "Ga", "Ga", "Ga", "As", "As", "As", "As", "As", "Ga", "Ga", "Ga", "Ga", "Ga", "As", "As", "As", "As", "As", "Ga", "Ga", "Ga", "Ga", "Hf", "Hf", "Ga", "As", "As", "As", "As", "As", "Hf", "Hf", "Hf", "Hf", "Hf", "Hf", "Hf", "Hf", "Hf", "Hf", "Hf", "Hf", "Hf", "Hf", "Hf", "Hf", "Hf", "Hf", "Hf", "Hf", "Hf", "Hf", "Hf", "Hf", "Hf", "Hf", "Hf", "Hf", "Hf", "Hf", "Hf", "Hf", "Hf", "Hf", "Hf", "Hf"], "cartesian_positions_angstrom": [[-4.574, 7.238, -15.751], [-2.308, 5.153, -15.714], [2.599, 3.622, -15.727], [-6.862, 9.608, -15.65], [-7.658, 6.512, -15.668], [-9.795, 8.555, -15.67], [-0.122, 2.396, -15.676], [0.844, 6.107, -15.662], [-5.514, 4.305, -15.485], [-3.816, 8.696, -13.62], [-11.648, 7.972, -13.675], [-0.343, 4.346, -13.537], [-7.872, 8.362, -13.462], [-3.43, 3.928, -13.238], [-5.817, 6.552, -12.954], [-2.262, 6.737, -12.953], [2.041, 2.142, -12.871], [-5.71, 10.368, -12.796], [-1.521, 1.578, -12.77], [-0.03, 6.043, -11.4], [-3.988, 5.639, -11.232], [-7.707, 8.229, -10.81], [-11.619, 8.094, -10.836], [0.241, 3.44, -10.762], [-5.488, 10.018, -10.156], [-6.347, 5.946, -10.17], [-9.553, 10.032, -10.094], [-1.806, 1.783, -9.956], [-2.052, 6.041, -9.818], [-9.964, 7.963, -8.597], [-6.004, 8.031, -8.607], [-1.926, 3.91, -8.579], [-6.048, 4.081, -8.556], [1.947, 3.882, -8.455], [-4.022, 4.03, -7.151], [-4.01, 8.018, -7.111], [-7.958, 8.033, -7.088], [-11.99, 8.005, -7.087], [-0.057, 3.996, -6.992], [0.001, 1.974, -5.669], [-8.027, 6.012, -5.701], [-8.017, 10.022, -5.687], [0.004, 6.048, -5.701], [-4.002, 6.011, -5.707], [-6.015, 10.024, -4.253], [-2.005, 6.015, -4.253], [-6.015, 6.015, -4.253], [2.005, 2.005, -4.253], [-2.005, 2.005, -4.253], [-10.024, 8.019, -2.835], [-6.015, 4.01, -2.835], [-6.015, 8.019, -2.835], [2.005, 4.01, -2.835], [-2.005, 4.01, -2.835], [-4.01, 8.019, -1.418], [0.0, 4.01, -1.418], [-4.01, 4.01, -1.418], [-8.019, 8.019, -1.418], [0.0, 0.0, -1.418], [-8.019, 6.015, 0.0], [0.0, 6.015, 0.0], [-4.01, 6.015, 0.0], [-8.019, 10.024, 0.0], [0.0, 2.005, 0.0], [-2.005, 6.015, 1.418], [2.005, 2.005, 1.418], [-2.005, 2.005, 1.418], [-6.015, 6.015, 1.418], [-6.015, 10.024, 1.418], [-2.005, 8.019, 2.835], [2.005, 4.01, 2.835], [-2.005, 4.01, 2.835], [-6.015, 8.019, 2.835], [-10.024, 8.019, 2.835], [0.0, 4.01, 4.253], [-8.019, 8.019, 4.253], [0.0, 0.0, 4.253], [-4.01, 4.01, 4.253], [-4.01, 8.019, 4.253], [0.028, 5.995, 5.659], [-8.002, 10.034, 5.752], [0.017, 1.982, 5.721], [-4.011, 6.027, 5.623], [-8.065, 6.034, 5.708], [-2.008, 6.008, 6.979], [-6.007, 6.094, 7.006], [-2.0, 2.011, 7.093], [-10.012, 9.961, 7.154], [-6.016, 10.053, 7.237], [-5.881, 4.035, 8.333], [-2.078, 4.055, 8.436], [-6.092, 7.965, 8.572], [1.897, 3.989, 8.616], [-10.1, 8.056, 8.8], [-3.831, 7.874, 9.613], [-0.205, 4.35, 9.901], [-4.028, 4.045, 9.895], [-0.195, 0.224, 10.179], [1.881, 2.149, 10.838], [-6.143, 7.522, 11.214], [-9.515, 7.466, 11.354], [-3.771, 6.002, 11.331], [-7.568, 9.773, 11.347], [-0.142, 6.246, 11.465], [-7.857, 5.465, 11.561], [-0.668, 2.664, 11.65], [-0.03, 0.057, 12.974], [-4.805, 4.389, 13.365], [-1.705, 5.255, 13.375], [-2.45, 2.152, 13.53], [-6.004, 9.668, 13.626], [-9.013, 9.019, 13.611], [-3.942, 7.499, 13.65], [0.969, 3.143, 13.683], [-6.954, 6.647, 13.915], [-1.941, 7.128, 15.941], [-0.596, 1.75, 15.947], [-2.877, 4.023, 15.934], [-10.392, 7.621, 15.994], [0.194, 4.92, 15.994], [-5.046, 6.151, 16.125], [2.602, 2.73, 16.109], [-4.24, 9.299, 16.166], [-7.3, 8.491, 16.211], [-4.658, 4.362, 18.603], [-1.594, 5.292, 18.569], [-6.864, 6.652, 18.671], [-3.758, 7.529, 18.63], [-9.131, 8.888, 18.634], [-5.988, 9.804, 18.637], [0.671, 3.088, 18.571], [3.822, 3.982, 18.537], [-2.435, 2.188, 18.541], [-1.966, 7.144, 21.12], [-2.781, 3.948, 21.157], [-4.168, 9.344, 21.131], [-5.005, 6.264, 21.139], [-10.383, 7.606, 21.138], [-7.296, 8.52, 21.192], [-0.646, 1.721, 21.042], [2.461, 2.709, 21.169], [0.237, 4.902, 21.079]]}, "structure_relaxed_in_r2scan": {"lattice_angstrom": [[4.01, 4.01, 0.0], [-12.029, 8.019, 0.0], [-2.332, -0.681, 39.291]], "species": ["Hf", "Hf", "Hf", "Hf", "Hf", "Hf", "Hf", "Hf", "Hf", "As", "As", "Hf", "As", "Hf", "Hf", "Hf", "Hf", "Hf", "Hf", "As", "As", "Hf", "Hf", "Hf", "Ga", "Ga", "Ga", "Ga", "Ga", "As", "As", "As", "As", "As", "Ga", "Ga", "Ga", "Ga", "Ga", "As", "As", "As", "As", "As", "Ga", "Ga", "Ga", "Ga", "Ga", "As", "As", "As", "As", "As", "Ga", "Ga", "Ga", "Ga", "Ga", "As", "As", "As", "As", "As", "Ga", "Ga", "Ga", "Ga", "Ga", "As", "As", "As", "As", "As", "Ga", "Ga", "Ga", "Ga", "Ga", "As", "As", "As", "As", "As", "Ga", "Ga", "Ga", "Ga", "Ga", "As", "As", "As", "As", "As", "Ga", "Ga", "Ga", "Ga", "Hf", "Hf", "Ga", "As", "As", "As", "As", "As", "Hf", "Hf", "Hf", "Hf", "Hf", "Hf", "Hf", "Hf", "Hf", "Hf", "Hf", "Hf", "Hf", "Hf", "Hf", "Hf", "Hf", "Hf", "Hf", "Hf", "Hf", "Hf", "Hf", "Hf", "Hf", "Hf", "Hf", "Hf", "Hf", "Hf", "Hf", "Hf", "Hf", "Hf", "Hf", "Hf"], "cartesian_positions_angstrom": [[-4.53, 7.251, -15.72], [-2.315, 5.194, -15.708], [2.625, 3.665, -15.728], [-6.862, 9.63, -15.629], [-7.628, 6.52, -15.674], [-9.798, 8.578, -15.658], [-0.077, 2.43, -15.678], [0.924, 6.16, -15.618], [-5.486, 4.311, -15.447], [-3.78, 8.728, -13.596], [-11.64, 7.923, -13.637], [-0.342, 4.367, -13.554], [-7.882, 8.341, -13.482], [-3.357, 3.948, -13.178], [-5.81, 6.559, -12.926], [-2.247, 6.751, -12.935], [2.018, 2.132, -12.866], [-5.706, 10.357, -12.76], [-1.506, 1.532, -12.784], [-0.008, 6.052, -11.42], [-3.956, 5.669, -11.187], [-7.646, 8.301, -10.856], [-11.622, 7.971, -10.83], [0.244, 3.487, -10.773], [-5.38, 10.063, -10.094], [-6.351, 5.98, -10.132], [-9.612, 9.979, -10.085], [-1.771, 1.74, -9.972], [-1.987, 6.024, -9.817], [-9.99, 7.968, -8.532], [-6.012, 8.069, -8.568], [-1.954, 3.881, -8.559], [-6.05, 4.091, -8.537], [1.957, 3.843, -8.436], [-4.029, 4.028, -7.141], [-4.013, 8.014, -7.104], [-7.966, 8.043, -7.084], [-12.008, 8.004, -7.079], [-0.06, 3.989, -7.018], [-0.006, 1.98, -5.652], [-8.026, 6.013, -5.682], [-8.021, 10.023, -5.658], [-0.003, 6.039, -5.686], [-4.005, 6.012, -5.686], [-6.015, 10.024, -4.253], [-2.005, 6.015, -4.253], [-6.015, 6.015, -4.253], [2.005, 2.005, -4.253], [-2.005, 2.005, -4.253], [-10.024, 8.019, -2.835], [-6.015, 4.01, -2.835], [-6.015, 8.019, -2.835], [2.005, 4.01, -2.835], [-2.005, 4.01, -2.835], [-4.01, 8.019, -1.418], [0.0, 4.01, -1.418], [-4.01, 4.01, -1.418], [-8.019, 8.019, -1.418], [0.0, 0.0, -1.418], [-8.019, 6.015, 0.0], [0.0, 6.015, 0.0], [-4.01, 6.015, 0.0], [-8.019, 10.024, 0.0], [0.0, 2.005, 0.0], [-2.005, 6.015, 1.418], [2.005, 2.005, 1.418], [-2.005, 2.005, 1.418], [-6.015, 6.015, 1.418], [-6.015, 10.024, 1.418], [-2.005, 8.019, 2.835], [2.005, 4.01, 2.835], [-2.005, 4.01, 2.835], [-6.015, 8.019, 2.835], [-10.024, 8.019, 2.835], [0.0, 4.01, 4.253], [-8.019, 8.019, 4.253], [0.0, 0.0, 4.253], [-4.01, 4.01, 4.253], [-4.01, 8.019, 4.253], [0.03, 6.006, 5.645], [-8.004, 10.036, 5.726], [0.004, 2.0, 5.674], [-4.015, 6.027, 5.616], [-8.081, 6.033, 5.698], [-2.003, 6.016, 6.977], [-6.018, 6.12, 7.002], [-1.991, 2.025, 7.088], [-10.036, 9.972, 7.124], [-6.038, 10.064, 7.257], [-5.894, 4.056, 8.308], [-2.073, 4.066, 8.427], [-6.122, 7.971, 8.579], [1.883, 4.011, 8.559], [-10.12, 8.11, 8.738], [-3.844, 7.892, 9.602], [-0.179, 4.318, 9.913], [-4.042, 4.062, 9.888], [-0.24, 0.169, 10.156], [1.916, 2.047, 10.834], [-6.049, 7.394, 11.266], [-9.484, 7.406, 11.428], [-3.616, 5.986, 11.324], [-7.539, 9.623, 11.379], [-0.049, 6.235, 11.426], [-7.884, 5.455, 11.599], [-0.631, 2.556, 11.57], [0.003, 0.003, 12.959], [-4.781, 4.413, 13.353], [-1.631, 5.247, 13.36], [-2.385, 2.141, 13.52], [-5.987, 9.622, 13.657], [-9.008, 8.984, 13.688], [-3.959, 7.447, 13.683], [0.99, 3.132, 13.611], [-6.948, 6.571, 13.966], [-1.906, 7.11, 15.879], [-0.511, 1.736, 15.871], [-2.889, 4.045, 15.885], [-10.396, 7.572, 15.972], [0.175, 4.858, 15.958], [-5.05, 6.068, 16.138], [2.619, 2.774, 16.029], [-4.286, 9.235, 16.204], [-7.304, 8.486, 16.221], [-4.646, 4.331, 18.606], [-1.601, 5.28, 18.562], [-6.867, 6.636, 18.678], [-3.735, 7.515, 18.616], [-9.13, 8.915, 18.622], [-5.982, 9.8, 18.663], [0.698, 3.082, 18.573], [3.813, 3.985, 18.538], [-2.409, 2.204, 18.502], [-1.989, 7.113, 21.118], [-2.771, 3.91, 21.19], [-4.179, 9.282, 21.179], [-5.005, 6.257, 21.14], [-10.401, 7.588, 21.115], [-7.352, 8.476, 21.218], [-0.671, 1.672, 21.026], [2.472, 2.661, 21.18], [0.244, 4.896, 21.037]]}}, {"contact_face": "(10-10)", "contact_strains_percent": [5.2, -5.2], "area_angstrom2": 80.4, "formula": "As45Ga41Hf55", "electron_barrier_eV": 0.66, "hole_barrier_eV": 0.57, "interface_energy_J_per_m2": -0.55, "rough_electron_barriers_at_the_semiconductors_upper_and_lower_faces_from_the_field_in_its_middle_eV": [0.81, 0.5], "k_mesh": [6, 2, 1], "largest_force_eV_per_angstrom": 0.067, "relaxation_settled": true, "thickest_mixed_layer_angstrom": 4.2, "contact_atoms": 55, "contact_atoms_over_3.6_angstrom_from_the_semiconductors": 25, "structure_from_the_learned_potential": {"lattice_angstrom": [[4.01, 4.01, 0.0], [-12.029, 8.019, 0.0], [3.101, -4.734, 38.89]], "species": ["Hf", "Hf", "Hf", "Hf", "Hf", "As", "As", "Hf", "Hf", "Hf", "As", "Hf", "Hf", "Hf", "Hf", "Ga", "As", "Ga", "As", "Hf", "Ga", "Ga", "Ga", "Ga", "Hf", "As", "As", "As", "As", "As", "Ga", "Ga", "Ga", "Ga", "Ga", "As", "As", "As", "As", "As", "Ga", "Ga", "Ga", "Ga", "Ga", "As", "As", "As", "As", "As", "Ga", "Ga", "Ga", "Ga", "Ga", "As", "As", "As", "As", "As", "Ga", "Ga", "Ga", "Ga", "Ga", "As", "As", "As", "As", "As", "Ga", "Ga", "Ga", "Ga", "Ga", "As", "As", "As", "As", "As", "Ga", "Ga", "Ga", "Ga", "Ga", "As", "As", "As", "As", "As", "Ga", "Ga", "Ga", "Ga", "Ga", "Hf", "As", "Hf", "As", "Hf", "Hf", "As", "As", "Hf", "Hf", "As", "Hf", "Hf", "Hf", "Hf", "Hf", "Hf", "Hf", "Hf", "Hf", "Hf", "Hf", "Hf", "Hf", "Hf", "Hf", "Hf", "Hf", "Hf", "Hf", "Hf", "Hf", "Hf", "Hf", "Hf", "Hf", "Hf", "Hf", "Hf", "Hf", "Hf", "Hf", "Hf", "Hf", "Hf", "Hf"], "cartesian_positions_angstrom": [[-7.789, 10.195, -15.427], [1.125, 2.796, -15.346], [-2.118, 3.617, -15.078], [-5.111, 4.524, -15.16], [-4.075, 9.291, -15.018], [-7.891, 7.828, -13.925], [-11.443, 8.469, -13.913], [-2.028, 6.062, -13.361], [1.671, 4.904, -13.316], [-5.247, 7.082, -13.207], [-6.582, 4.659, -12.738], [-9.324, 9.9, -12.749], [-6.061, 10.282, -12.847], [-0.389, 2.894, -12.553], [-3.624, 3.698, -12.39], [-7.41, 8.074, -11.466], [-0.267, 5.326, -11.353], [-0.051, 0.186, -11.452], [-3.873, 6.004, -11.109], [-6.344, 5.842, -10.293], [1.408, 2.263, -10.354], [-1.761, 2.12, -10.233], [-9.13, 6.203, -10.176], [-1.966, 5.963, -9.595], [-7.893, 10.098, -9.675], [2.095, 4.076, -8.699], [-6.11, 8.055, -8.666], [-10.021, 8.157, -8.688], [-2.016, 3.866, -8.43], [-5.99, 4.042, -8.39], [0.085, 3.985, -7.148], [-4.122, 8.031, -7.13], [-8.045, 7.984, -7.11], [-11.981, 8.066, -7.105], [-3.985, 3.99, -6.972], [0.022, 2.02, -5.686], [-8.039, 6.001, -5.685], [-8.019, 10.031, -5.71], [0.012, 5.956, -5.66], [-4.024, 6.041, -5.663], [-6.015, 10.024, -4.253], [-2.005, 6.015, -4.253], [-6.015, 6.015, -4.253], [2.005, 2.005, -4.253], [-2.005, 2.005, -4.253], [-10.024, 8.019, -2.835], [-6.015, 4.01, -2.835], [-6.015, 8.019, -2.835], [2.005, 4.01, -2.835], [-2.005, 4.01, -2.835], [-4.01, 8.019, -1.418], [0.0, 4.01, -1.418], [-4.01, 4.01, -1.418], [-8.019, 8.019, -1.418], [0.0, 0.0, -1.418], [-8.019, 6.015, 0.0], [0.0, 6.015, 0.0], [-4.01, 6.015, 0.0], [-8.019, 10.024, 0.0], [0.0, 2.005, 0.0], [-2.005, 6.015, 1.418], [2.005, 2.005, 1.418], [-2.005, 2.005, 1.418], [-6.015, 6.015, 1.418], [-6.015, 10.024, 1.418], [-2.005, 8.019, 2.835], [2.005, 4.01, 2.835], [-2.005, 4.01, 2.835], [-6.015, 8.019, 2.835], [-10.024, 8.019, 2.835], [0.0, 4.01, 4.253], [-8.019, 8.019, 4.253], [0.0, 0.0, 4.253], [-4.01, 4.01, 4.253], [-4.01, 8.019, 4.253], [0.031, 6.02, 5.684], [-7.989, 10.009, 5.666], [-0.011, 2.001, 5.645], [-4.04, 6.019, 5.692], [-8.018, 6.018, 5.673], [2.002, 2.094, 7.009], [-5.988, 9.976, 7.108], [-6.06, 6.005, 7.152], [-2.002, 6.046, 7.068], [-1.958, 2.046, 7.133], [-10.184, 8.073, 8.375], [-6.032, 3.992, 8.566], [1.916, 3.998, 8.515], [-2.003, 4.078, 8.535], [-5.961, 7.987, 8.644], [-8.095, 11.598, 9.849], [-0.044, 4.728, 9.902], [-4.018, 4.024, 9.947], [-9.073, 7.142, 10.295], [-3.882, 7.181, 10.056], [-6.994, 8.99, 10.865], [-1.109, 1.33, 11.626], [-3.507, 2.345, 12.114], [-9.287, 9.105, 12.325], [0.956, 3.285, 12.372], [-3.95, 5.522, 12.478], [-6.571, 4.234, 12.544], [-5.852, 7.46, 12.662], [-8.615, 6.2, 12.709], [-11.683, 7.38, 12.712], [-1.445, 4.566, 13.128], [-1.396, 1.957, 14.317], [-7.336, 8.777, 14.464], [-5.194, 2.996, 14.53], [-10.47, 9.479, 14.747], [-4.17, 7.767, 14.802], [-6.268, 5.846, 15.113], [0.295, 4.289, 15.319], [-3.01, 4.854, 15.42], [-9.312, 6.647, 15.582], [-8.483, 11.431, 15.644], [-8.95, 8.998, 17.403], [-5.946, 8.178, 17.268], [-0.176, 1.886, 17.264], [-3.297, 2.588, 17.323], [-2.421, 7.398, 17.267], [1.868, 3.804, 18.201], [-10.995, 7.03, 18.282], [-1.325, 4.643, 18.181], [-4.54, 5.482, 18.082], [-7.813, 6.066, 18.184], [-10.599, 9.445, 20.095], [-7.371, 8.551, 20.036], [-1.667, 2.178, 20.04], [-4.889, 3.049, 20.043], [-4.2, 7.75, 20.136], [0.276, 4.266, 21.004], [-8.531, 11.335, 21.009], [-2.85, 5.018, 20.88], [-6.226, 5.754, 20.888], [-9.424, 6.62, 20.925], [-0.066, 1.789, 22.757], [-9.048, 8.935, 22.995], [-3.14, 2.717, 22.783], [-2.498, 7.299, 22.842], [-5.949, 8.214, 22.719]]}, "structure_relaxed_in_r2scan": {"lattice_angstrom": [[4.01, 4.01, 0.0], [-12.029, 8.019, 0.0], [3.1, -4.689, 38.93]], "species": ["Hf", "Hf", "Hf", "Hf", "Hf", "As", "As", "Hf", "Hf", "Hf", "As", "Hf", "Hf", "Hf", "Hf", "Ga", "As", "Ga", "As", "Hf", "Ga", "Ga", "Ga", "Ga", "Hf", "As", "As", "As", "As", "As", "Ga", "Ga", "Ga", "Ga", "Ga", "As", "As", "As", "As", "As", "Ga", "Ga", "Ga", "Ga", "Ga", "As", "As", "As", "As", "As", "Ga", "Ga", "Ga", "Ga", "Ga", "As", "As", "As", "As", "As", "Ga", "Ga", "Ga", "Ga", "Ga", "As", "As", "As", "As", "As", "Ga", "Ga", "Ga", "Ga", "Ga", "As", "As", "As", "As", "As", "Ga", "Ga", "Ga", "Ga", "Ga", "As", "As", "As", "As", "As", "Ga", "Ga", "Ga", "Ga", "Ga", "Hf", "As", "Hf", "As", "Hf", "Hf", "As", "As", "Hf", "Hf", "As", "Hf", "Hf", "Hf", "Hf", "Hf", "Hf", "Hf", "Hf", "Hf", "Hf", "Hf", "Hf", "Hf", "Hf", "Hf", "Hf", "Hf", "Hf", "Hf", "Hf", "Hf", "Hf", "Hf", "Hf", "Hf", "Hf", "Hf", "Hf", "Hf", "Hf", "Hf", "Hf", "Hf", "Hf", "Hf"], "cartesian_positions_angstrom": [[-7.856, 10.186, -15.35], [1.121, 2.74, -15.387], [-2.132, 3.553, -15.05], [-5.114, 4.496, -15.121], [-4.077, 9.222, -15.01], [-7.922, 7.753, -13.926], [-11.423, 8.47, -13.942], [-2.074, 6.027, -13.372], [1.726, 4.824, -13.4], [-5.284, 7.04, -13.228], [-6.586, 4.616, -12.651], [-9.34, 9.761, -12.729], [-6.137, 10.252, -12.838], [-0.417, 2.892, -12.547], [-3.617, 3.613, -12.41], [-7.36, 8.051, -11.468], [-0.266, 5.281, -11.358], [-0.161, 0.155, -11.505], [-3.85, 5.937, -11.144], [-6.258, 5.88, -10.211], [1.417, 2.104, -10.307], [-1.812, 2.193, -10.232], [-9.07, 6.325, -10.239], [-1.932, 5.963, -9.601], [-7.841, 10.127, -9.764], [2.108, 4.087, -8.73], [-6.094, 8.108, -8.646], [-10.02, 8.161, -8.669], [-2.019, 3.895, -8.381], [-5.996, 4.024, -8.361], [0.106, 3.996, -7.153], [-4.12, 8.052, -7.115], [-8.035, 8.012, -7.105], [-12.013, 8.061, -7.11], [-3.988, 4.01, -6.955], [0.023, 2.022, -5.683], [-8.035, 6.024, -5.671], [-8.019, 10.038, -5.694], [0.013, 5.966, -5.656], [-4.027, 6.057, -5.651], [-6.015, 10.024, -4.253], [-2.005, 6.015, -4.253], [-6.015, 6.015, -4.253], [2.005, 2.005, -4.253], [-2.005, 2.005, -4.253], [-10.024, 8.019, -2.835], [-6.015, 4.01, -2.835], [-6.015, 8.019, -2.835], [2.005, 4.01, -2.835], [-2.005, 4.01, -2.835], [-4.01, 8.019, -1.418], [0.0, 4.01, -1.418], [-4.01, 4.01, -1.418], [-8.019, 8.019, -1.418], [0.0, 0.0, -1.418], [-8.019, 6.015, 0.0], [0.0, 6.015, 0.0], [-4.01, 6.015, 0.0], [-8.019, 10.024, 0.0], [0.0, 2.005, 0.0], [-2.005, 6.015, 1.418], [2.005, 2.005, 1.418], [-2.005, 2.005, 1.418], [-6.015, 6.015, 1.418], [-6.015, 10.024, 1.418], [-2.005, 8.019, 2.835], [2.005, 4.01, 2.835], [-2.005, 4.01, 2.835], [-6.015, 8.019, 2.835], [-10.024, 8.019, 2.835], [0.0, 4.01, 4.253], [-8.019, 8.019, 4.253], [0.0, 0.0, 4.253], [-4.01, 4.01, 4.253], [-4.01, 8.019, 4.253], [0.032, 6.022, 5.676], [-8.008, 10.007, 5.665], [-0.008, 1.996, 5.646], [-4.048, 6.017, 5.681], [-8.02, 6.013, 5.663], [1.993, 2.054, 7.031], [-6.0, 9.943, 7.091], [-6.067, 5.986, 7.142], [-2.005, 6.044, 7.051], [-1.959, 2.025, 7.13], [-10.184, 8.024, 8.397], [-6.041, 3.984, 8.558], [1.895, 3.979, 8.526], [-1.964, 4.07, 8.502], [-5.956, 7.964, 8.617], [-8.123, 11.646, 9.882], [-0.055, 4.743, 9.938], [-3.989, 3.908, 9.902], [-8.879, 7.121, 10.207], [-3.925, 7.129, 10.011], [-6.962, 9.067, 10.859], [-1.028, 1.446, 11.597], [-3.48, 2.332, 12.085], [-9.249, 9.105, 12.304], [1.069, 3.339, 12.404], [-3.951, 5.467, 12.463], [-6.573, 4.336, 12.581], [-5.784, 7.483, 12.6], [-8.569, 6.252, 12.68], [-11.647, 7.42, 12.709], [-1.402, 4.596, 13.113], [-1.346, 1.985, 14.317], [-7.293, 8.799, 14.374], [-5.214, 3.045, 14.489], [-10.474, 9.464, 14.735], [-4.151, 7.735, 14.77], [-6.338, 5.896, 15.16], [0.314, 4.323, 15.304], [-2.965, 4.811, 15.396], [-9.343, 6.704, 15.559], [-8.482, 11.38, 15.628], [-8.953, 8.976, 17.439], [-5.957, 8.252, 17.249], [-0.171, 1.857, 17.237], [-3.316, 2.592, 17.319], [-2.412, 7.36, 17.239], [1.869, 3.805, 18.204], [-11.034, 7.047, 18.32], [-1.299, 4.611, 18.223], [-4.576, 5.511, 18.037], [-7.765, 6.052, 18.166], [-10.677, 9.485, 20.074], [-7.354, 8.525, 20.01], [-1.685, 2.16, 20.05], [-4.926, 3.064, 19.977], [-4.218, 7.786, 20.13], [0.247, 4.275, 21.028], [-8.552, 11.302, 21.048], [-2.854, 5.002, 20.863], [-6.194, 5.742, 20.946], [-9.479, 6.702, 20.936], [-0.058, 1.794, 22.743], [-9.077, 8.94, 23.071], [-3.197, 2.759, 22.8], [-2.485, 7.254, 22.85], [-5.959, 8.238, 22.697]]}}], "notes_on_the_results": {"notes": ["in cells 1, 2, 3 and 4 the two interfaces together are rich in the semiconductor's anions, as the search could choose among a face's endings and add atoms; a real contact with fewer to draw on could have another barrier", "the chemical potentials given are in the middle of the range that the two crystals allow; the search could add or remove atoms at those, as if from a reservoir, and the interface energy includes what that gained; had the two crystals been their only source, with pure elements left over, the same cells would give about −0.4 J/m², or less if those elements reacted in turn", "at electron barriers under 0.23 eV the Fermi level is inside r²SCAN's own conduction band, whose electrons may hold the barrier up", "in all of its cells the two crystals have mixed, so the interface isn't abrupt: the barrier there is that of the mixed layer found, and not of the contact's own crystal and face, and the interface energy includes the heat of that reaction, as far as this thin cell and short search let it go", "in cell 1 the thin contact has sheared, changed its structure or lost its order, as most atoms in its middle have left its crystal's sites, and the interface energy includes what that gained", "the calculated gap is 0.2 to 0.4 eV narrower than the measured one"]}, "run_times": ["structure search with the learned potential PET-MAD, 6 runs (82 to 180 atoms): 360 to 582 s each on 16 vCPUs (AMD EPYC, Intel Xeon).", "r²SCAN relaxation in our DFT code, 4 runs (82 to 142 atoms): 226 to 878 s each on 16 vCPUs (AMD EPYC, Intel Xeon).", "r²SCAN single point in our DFT code (106 atoms): 837 s on 16 vCPUs (AMD EPYC).", "r²SCAN single point in our DFT code (82 atoms): 155 s on 16 vCPUs (AMD EPYC).", "r²SCAN single point in our DFT code, 2 runs (141 to 142 atoms): 250 to 302 s each on 60 vCPUs (AMD EPYC)."]}